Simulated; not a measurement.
{"subject": "Diffusion of La along the coincidence interface of Rh(111) with Ti-terminated TiN(111)", "series": ["Solutes and the host's own atoms diffusing along the coincidence interface of Rh(111) with Ti-terminated TiN(111), in which the moving element changes", "Diffusion of La along interfaces of Rh (fcc), in which the liner or cap changes"], "method": "Plane-wave PAW r²SCAN, at a cutoff of 510 eV, with no spin–orbit coupling, zero-point energy, tunnelling or entropy. The periodic cell has 187 sites and one defect, 10.7 Å from its images. Its size is fixed, as are the atoms at its second interface, 13.2 Å away through the Rh and 9.4 Å on the other side. The perfect crystal's cell has 108 sites, and meshes that are about as dense. A learned potential proposed the defect's forms and the hops between them, some of several atoms at once, from 4.5 Å into the Rh, where heights are negative, to 1.0 Å beyond the interface. The guest wasn't tried on the sites of the TiN or inside that, where it may lie lower. An optimiser of ours then relaxed on r²SCAN's forces the forms that might be lowest, and the forms and saddles of the lowest routes, aiming at 0.03 eV/Å, on 4 k-points and with a Gaussian smearing of 0.25 eV. Those runs had no spin. Hops in which atoms pass from site to site in a ring round the cell were left out. Each relaxed hop was traced from end to end, in steps that move no atom by more than about 1 Å, so a short one may have no points but its ends and its top. No frequencies were calculated. Each energy is a single point on 25 k-points, with a search for lower electronic states, extrapolated from a smearing of 0.15 eV. There the program solves a few k-points and interpolates to the rest, and the search's trials take a coarser mesh. The other methods are such single points on r²SCAN's deciding structures, on 25 k-points, scaled to their own volume of Rh: PBEsol (480 eV, lengths × 0.9943) and RPBE (480 eV, lengths × 1.0142). Lengths, charges and moments are r²SCAN's. A route is a chain of hops that carries La on without end, at least partly along the named direction, and its migration barrier is its highest point over that defect's lowest form. A guest and its vacancy or extra atom travel together, within about half the cell's width, so routes on which they part are left out. Each activation energy counts from the lowest state in its own cell, so where the interface binds the mover it can have a higher one than the crystal and still carry more. An activation energy adds the cost of forming that defect from the lowest state of La in the same cell, with the host's atoms taken from or given to the perfect crystal.", "known_errors": "In random cases without a gap, a second search, twice as hard and on another potential, changed the easiest direction's value by 0.03 eV on average (2% of the mean value), and by over 0.1 eV in 4 of 32, and the other direction's by 0.02 eV on average (1% of the mean value), and by over 0.1 eV in 3 of 32. In tests, mostly of metals' grain boundaries, a new search in a cell of about twice the area changed the easiest direction's value by 0.15 eV on average (8% of the mean value), and by over 0.1 eV in 7 of 12, and the other direction's by 0.13 eV on average (6% of the mean value), and by over 0.1 eV in 3 of 11. One ordered boundary or interface at 0 K isn't a real one, which is more disordered and has many routes.", "lab_check": "This sort missed its lab check, of activation energies along wires' interfaces. Differences between liners or caps were off by 0.39 eV, or 128% of their measured size. Real liners and caps are often amorphous, and ours are crystals.", "clean_interface": {"method": "r²SCAN", "surface_cells_of_wire_and_partner": [16, 13], "angle_between_their_shortest_lattice_vectors_deg": 13.9, "wire_strain_percent": 0, "partner_principal_strains_percent": [-0.4, -0.4], "wire_thickness_A": 13.2, "partner_thickness_A": 9.4, "wire_atoms_in_a_full_layer": 16, "wire_atoms_added_at_the_interface": 0, "wires_outer_layers": [{"atoms": 16, "spacing_from_the_partners_first_layer_A": 2.15}], "pairs_across_the_interface": {"Rh-N": {"shortest_A": 3.32}, "Rh-Ti": {"shortest_A": 2.34, "within_3.62_A": {"pairs_per_nm2": 54.0, "mean_A": 2.91}}}, "work_of_separation_J_m2": 5.56, "work_of_parting_one_layer_within_the_wire_J_m2": 3.4, "found_by": "learned potentials' searches over translations and the number of the wire's atoms, with the lowest forms relaxed in r²SCAN. The orientation and termination were chosen, and the interface was kept sharp."}, "in_the_perfect_crystal": [{"defect": "La on a site", "searched": {"PET-MAD": {"starts": 5, "forms": 1}, "r²SCAN": {"forms": 1}}, "forms": [{"form": "A", "La": {"neighbours_A": {"Rh": [2.78, 2.78, 2.78, 2.78, 2.78, 2.78, 2.78, 2.78, 2.78, 2.78, 2.78, 2.79]}, "next_atom_beyond_those_A": 3.79, "Voronoi_volume_A3": 15.2, "from_the_nearest_Rh_site_A": 0.0, "Bader_charge_e": 1.2}, "over_the_lowest_form_eV": {"r²SCAN": 0.0}}], "lowest_form_over_the_lowest_state_of_La_here_eV": {"r²SCAN": 0.0, "PBEsol": 0.0, "RPBE": 0.0}}, {"defect": "La in place of Rh, with one Rh vacancy", "searched": {"PET-MAD": {"starts": 20, "forms": 7, "paths": 16}, "r²SCAN": {"forms": 2, "paths": 1}}, "forms": [{"form": "A", "La": {"neighbours_A": {"Rh": [2.53, 2.53, 2.53, 2.53]}, "next_atom_beyond_those_A": 3.05, "Voronoi_volume_A3": 18.4, "from_the_nearest_Rh_site_A": 1.33, "Bader_charge_e": 1.28}, "emptiest_Rh_site_before_it_was_emptied": {"neighbours_A": {"Rh": [2.69, 2.69, 2.69, 2.69, 2.69, 2.69, 2.69, 2.69, 2.69, 2.69, 2.69, 2.69]}, "next_atom_beyond_those_A": 3.8, "Voronoi_volume_A3": 13.7}, "nearest_atom_to_that_site_now_A": 1.36, "La_to_that_A": 1.36, "over_the_lowest_form_eV": {"r²SCAN": 0.0}}, {"form": "B", "La": {"neighbours_A": {"Rh": [2.77, 2.77, 2.78, 2.78, 2.78, 2.79, 2.79, 2.79, 2.79, 2.8, 2.8, 2.81]}, "next_atom_beyond_those_A": 3.76, "Voronoi_volume_A3": 15.3, "from_the_nearest_Rh_site_A": 0.04, "Bader_charge_e": 1.2}, "emptiest_Rh_site_before_it_was_emptied": {"neighbours_A": {"Rh": [2.69, 2.69, 2.69, 2.69, 2.69, 2.69, 2.69, 2.69, 2.69, 2.69, 2.69, 2.69]}, "next_atom_beyond_those_A": 3.8, "Voronoi_volume_A3": 13.7}, "nearest_atom_to_that_site_now_A": 2.56, "La_to_that_A": 4.62, "over_the_lowest_form_eV": {"r²SCAN": 1.11}}], "lowest_form_over_the_lowest_state_of_La_here_eV": {"r²SCAN": 0.64, "PBEsol": 0.9, "RPBE": 0.68}, "main_hops": [{"hop": 1, "between_forms": ["A", "B"], "atoms_that_move_A": [["Rh", 2.54], ["La", 1.33]], "La_at_the_top": {"neighbours_A": {"Rh": [2.64, 2.64, 2.66, 2.71, 2.81, 2.83, 2.94, 2.95, 2.97, 2.98, 3.06, 3.11]}, "next_atom_beyond_those_A": 3.5, "Voronoi_volume_A3": 16.4, "Bader_charge_e": 1.25}, "top_over_its_two_ends_eV": {"r²SCAN": [2.06, 0.95]}, "top_over_the_lowest_form_eV": {"r²SCAN": 2.06}}], "lowest_route_in_any_direction": {"hops_in_a_repeat": 4, "repeat_A": 2.69, "highest_hop": 1, "migration_barrier_eV": {"r²SCAN": 2.06, "PBEsol": 2.16, "RPBE": 1.85}}}, {"defect": "La as an interstitial, or on a site beside an interstitial Rh atom", "not_calculated": "The learned potential put this defect's forms, and any routes that it found, over 1 eV above another's."}], "at_the_interface": [{"defect": "La on a site", "searched": {"PET-MAD": {"starts": 28, "forms": 12}, "r²SCAN": {"forms": 4}}, "forms": [{"form": "A", "La": {"height_A": -3.18, "neighbours_A": {"Rh": [2.77, 2.77, 2.77, 2.78, 2.78, 2.79, 2.81, 2.82, 2.86, 2.87, 2.88, 2.9]}, "next_atom_beyond_those_A": 3.65, "Voronoi_volume_A3": 15.8, "from_the_nearest_Rh_site_A": 0.14, "Bader_charge_e": 1.21}, "over_the_lowest_form_eV": {"r²SCAN": 0.0}}, {"form": "B", "La": {"height_A": -3.19, "neighbours_A": {"Rh": [2.76, 2.77, 2.78, 2.78, 2.81, 2.81, 2.82, 2.83, 2.86, 2.87, 2.87, 2.89]}, "next_atom_beyond_those_A": 3.71, "Voronoi_volume_A3": 15.8, "from_the_nearest_Rh_site_A": 0.12, "Bader_charge_e": 1.21}, "over_the_lowest_form_eV": {"r²SCAN": 0.04}}], "lowest_form_over_the_lowest_state_of_La_here_eV": {"r²SCAN": 0.0, "PBEsol": 0.0, "RPBE": 0.0}}, {"defect": "La in place of Rh, with one Rh vacancy", "searched": {"PET-MAD": {"starts": 292, "forms": 216, "paths": 496}, "r²SCAN": {"forms": 17, "paths": 14, "further_tops_looked_at": 13}}, "forms": [{"form": "A", "La": {"height_A": -3.22, "neighbours_A": {"Rh": [2.55, 2.56, 2.6, 2.61]}, "next_atom_beyond_those_A": 3.04, "Voronoi_volume_A3": 19.1, "from_the_nearest_Rh_site_A": 1.17, "Bader_charge_e": 1.32}, "emptiest_Rh_site_before_it_was_emptied": {"height_A": -3.33, "neighbours_A": {"Rh": [2.66, 2.67, 2.67, 2.67, 2.67, 2.69, 2.69, 2.69, 2.7, 2.73, 2.77, 2.79]}, "next_atom_beyond_those_A": 3.79, "Voronoi_volume_A3": 13.9}, "nearest_atom_to_that_site_now_A": 1.49, "La_to_that_A": 1.49, "over_the_lowest_form_eV": {"r²SCAN": 0.0}}, {"form": "B", "La": {"height_A": -3.24, "neighbours_A": {"Rh": [2.54, 2.54, 2.59, 2.61]}, "next_atom_beyond_those_A": 3.07, "Voronoi_volume_A3": 19.0, "from_the_nearest_Rh_site_A": 1.22, "Bader_charge_e": 1.31}, "emptiest_Rh_site_before_it_was_emptied": {"height_A": -3.33, "neighbours_A": {"Rh": [2.66, 2.67, 2.67, 2.67, 2.67, 2.69, 2.69, 2.69, 2.7, 2.73, 2.77, 2.79]}, "next_atom_beyond_those_A": 3.79, "Voronoi_volume_A3": 13.9}, "nearest_atom_to_that_site_now_A": 1.45, "La_to_that_A": 1.45, "over_the_lowest_form_eV": {"r²SCAN": 0.03}}, {"form": "C", "La": {"height_A": -3.25, "neighbours_A": {"Rh": [2.58, 2.59, 2.6, 2.65]}, "next_atom_beyond_those_A": 2.97, "Voronoi_volume_A3": 18.9, "from_the_nearest_Rh_site_A": 1.0, "Bader_charge_e": 1.32}, "emptiest_Rh_site_before_it_was_emptied": {"height_A": -3.35, "neighbours_A": {"Rh": [2.65, 2.65, 2.66, 2.68, 2.68, 2.68, 2.69, 2.7, 2.71, 2.71, 2.76, 2.79]}, "next_atom_beyond_those_A": 3.76, "Voronoi_volume_A3": 13.9}, "nearest_atom_to_that_site_now_A": 1.66, "La_to_that_A": 1.66, "over_the_lowest_form_eV": {"r²SCAN": 0.05}}, {"form": "D", "La": {"height_A": -3.24, "neighbours_A": {"Rh": [2.56, 2.57, 2.58, 2.62]}, "next_atom_beyond_those_A": 3.05, "Voronoi_volume_A3": 19.2, "from_the_nearest_Rh_site_A": 1.3, "Bader_charge_e": 1.32}, "emptiest_Rh_site_before_it_was_emptied": {"height_A": -3.31, "neighbours_A": {"Rh": [2.66, 2.67, 2.69, 2.69, 2.69, 2.69, 2.7, 2.72, 2.73, 2.73, 2.76, 2.77]}, "next_atom_beyond_those_A": 3.78, "Voronoi_volume_A3": 14.0}, "nearest_atom_to_that_site_now_A": 1.38, "La_to_that_A": 1.38, "over_the_lowest_form_eV": {"r²SCAN": 0.1}}, {"form": "E", "La": {"height_A": -3.2, "neighbours_A": {"Rh": [2.76, 2.77, 2.78, 2.79, 2.82, 2.82, 2.83, 2.84, 2.84, 2.85, 2.86, 2.89]}, "next_atom_beyond_those_A": 3.74, "Voronoi_volume_A3": 15.9, "from_the_nearest_Rh_site_A": 0.12, "Bader_charge_e": 1.22}, "emptiest_Rh_site_before_it_was_emptied": {"height_A": -3.35, "neighbours_A": {"Rh": [2.65, 2.65, 2.66, 2.68, 2.68, 2.68, 2.69, 2.7, 2.71, 2.71, 2.76, 2.79]}, "next_atom_beyond_those_A": 3.76, "Voronoi_volume_A3": 13.9}, "nearest_atom_to_that_site_now_A": 2.49, "La_to_that_A": 4.56, "over_the_lowest_form_eV": {"r²SCAN": 1.16}}], "lowest_form_over_the_lowest_state_of_La_here_eV": {"r²SCAN": 0.36, "PBEsol": 0.62, "RPBE": 0.41}, "main_hops": [{"hop": 1, "between_forms": ["one that isn't listed", "one that isn't listed"], "atoms_that_move_A": [["Rh", 2.53], ["La", 1.38]], "La_at_the_top": {"height_A": -3.18, "neighbours_A": {"Rh": [2.62, 2.69, 2.69, 2.74, 2.87, 2.89, 2.95, 3.02, 3.04, 3.05, 3.09, 3.14]}, "next_atom_beyond_those_A": 3.54, "Voronoi_volume_A3": 17.0, "Bader_charge_e": 1.28}, "top_over_the_lowest_form_eV": {"r²SCAN": 1.95}}, {"hop": 2, "between_forms": ["B", "one that isn't listed"], "atoms_that_move_A": [["Rh", 2.6], ["La", 1.42]], "La_at_the_top": {"height_A": -3.24, "neighbours_A": {"Rh": [2.65, 2.69, 2.71, 2.72, 2.8, 2.91, 2.93, 2.97, 3.0, 3.03, 3.06, 3.12]}, "next_atom_beyond_those_A": 3.56, "Voronoi_volume_A3": 16.8, "Bader_charge_e": 1.27}, "top_over_the_lowest_form_eV": {"r²SCAN": 1.99}}, {"hop": 3, "between_forms": ["one that isn't listed", "one that isn't listed"], "atoms_that_move_A": [["Rh", 2.62], ["La", 1.28]], "La_at_the_top": {"height_A": -3.19, "neighbours_A": {"Rh": [2.67, 2.67, 2.73, 2.74, 2.91, 2.93, 2.96, 2.96, 3.02, 3.03, 3.04, 3.14]}, "next_atom_beyond_those_A": 3.52, "Voronoi_volume_A3": 17.2, "Bader_charge_e": 1.3}, "top_over_the_lowest_form_eV": {"r²SCAN": 2.01}}, {"hop": 4, "between_forms": ["E", "D"], "atoms_that_move_A": [["Rh", 2.54], ["La", 1.33]], "La_at_the_top": {"height_A": -3.23, "neighbours_A": {"Rh": [2.65, 2.68, 2.71, 2.72, 2.87, 2.94, 2.94, 2.97, 3.03, 3.04, 3.04, 3.15]}, "next_atom_beyond_those_A": 3.54, "Voronoi_volume_A3": 17.0, "Bader_charge_e": 1.27}, "top_over_its_two_ends_eV": {"r²SCAN": [0.88, 1.94]}, "top_over_the_lowest_form_eV": {"r²SCAN": 2.04}}], "lowest_route_along_[-101]": {"hops_in_a_repeat": 24, "repeat_A": {"[-101]": 10.75, "[1-21]": 0.0}, "highest_hop": 4, "migration_barrier_eV": {"r²SCAN": 2.04, "PBEsol": 2.13, "RPBE": 1.84}}, "lowest_route_along_[1-21]": {"hops_in_a_repeat": 24, "repeat_A": {"[-101]": 5.38, "[1-21]": 9.31}, "highest_hop": 4, "migration_barrier_eV": {"r²SCAN": 2.04, "PBEsol": 2.13, "RPBE": 1.84}}}, {"defect": "La as an interstitial, or on a site beside an interstitial Rh atom", "not_calculated": "The learned potential put this defect's forms, and any routes that it found, over 1 eV above another's."}], "result": {"in the perfect crystal": {"carried_in_r²SCAN_by": "La in place of Rh, with one Rh vacancy", "activation_energy_eV": {"r²SCAN": 2.7, "PBEsol": 3.06, "RPBE": 2.53}}, "along [-101]": {"carried_in_r²SCAN_by": "La in place of Rh, with one Rh vacancy", "activation_energy_eV": {"r²SCAN": 2.39, "PBEsol": 2.75, "RPBE": 2.25}}, "along [1-21]": {"carried_in_r²SCAN_by": "La in place of Rh, with one Rh vacancy", "activation_energy_eV": {"r²SCAN": 2.39, "PBEsol": 2.75, "RPBE": 2.25}}, "segregation_energy_eV_negative_if_bound": {"r²SCAN": -0.54, "PBEsol": -0.55, "RPBE": -0.54}, "easiest_top_over_the_lowest_state_in_the_perfect_crystal_eV": {"r²SCAN": 1.85, "PBEsol": 2.2, "RPBE": 1.71}, "easiest_direction_less_the_perfect_crystal_eV": {"r²SCAN": -0.31, "PBEsol": -0.31, "RPBE": -0.28}, "agreement": "The methods agree on the sign. In r²SCAN, PBEsol and RPBE the activation energy is lower along the interface. They span 0.03 eV, or 10% of the largest.", "with_the_segregation_energy_counted": {"about": "That difference plus the segregation energy is the change in the activation energy of the flux of La, while it's dilute and in equilibrium with the perfect crystal. A strongly bound one soon fills its sites, and then gains less.", "easiest_direction_less_the_perfect_crystal_eV": {"r²SCAN": -0.85, "PBEsol": -0.86, "RPBE": -0.82}, "agreement": "The methods agree on the sign. In r²SCAN, PBEsol and RPBE that flux has a lower activation energy along the interface. They span 0.04 eV, or 5% of the largest."}, "log10_rates": {"about": "The common logarithm of (kT/h) exp(−E/kT), per second, with that activation energy as E. The prefactor is assumed, and entropies and correlation are left out, so it may be off by a few powers of ten.", "at_100_C": {"easiest direction": {"r²SCAN": -19.4, "PBEsol": -24.3, "RPBE": -17.5, "spread": 6.8}, "perfect crystal": {"r²SCAN": -23.6, "PBEsol": -28.4, "RPBE": -21.3, "spread": 7.1}}, "at_400_C": {"easiest direction": {"r²SCAN": -4.7, "PBEsol": -7.4, "RPBE": -3.7, "spread": 3.7}, "perfect crystal": {"r²SCAN": -7.1, "PBEsol": -9.8, "RPBE": -5.8, "spread": 4.0}}}}, "structures": {"of": "La in place of Rh, with one Rh vacancy, at the interface, relaxed in r²SCAN", "cell_A": [[10.7495, 0.0, 0.0], [-5.3747, 9.3093, 0.0], [5.3747, -3.1031, 22.6404]], "interface_at_z_A": 11.32, "symbols": "N N N N N N N N N N N N N Ti Ti Ti Ti Ti Ti Ti Ti Ti Ti Ti Ti Ti Rh Rh Rh Rh Rh Rh Rh Rh Rh Rh Rh Rh Rh Rh Rh Rh Ti Ti Ti Ti Ti Ti Ti Ti Ti Ti Ti Ti Ti N N N N N N N N N N N N N Ti Ti Ti Ti Ti Ti Ti Ti Ti Ti Ti Ti Ti N N N N N N N N N N N N N Ti Ti Ti Ti Ti Ti Ti Ti Ti Ti Ti Ti Ti Rh Rh Rh Rh Rh Rh Rh Rh Rh Rh Rh Rh Rh Rh Rh Rh Rh Rh Rh Rh Rh Rh Rh Rh Rh Rh Rh Rh Rh Rh Rh Rh Rh Rh Rh Rh Rh Rh Rh Rh Rh Rh Rh Rh Rh Rh Rh Rh Rh Rh Rh Rh Rh Rh Rh Rh Rh Rh Rh Rh Rh Rh Rh Rh Rh Rh Rh Rh Rh Rh Rh Rh Rh Rh Rh Rh Rh Rh La", "lowest_form_A": [[9.93, 3.37, 18.46], [12.0, 1.18, 18.49], [2.04, 4.05, 18.47], [14.06, -0.97, 18.46], [4.16, 1.89, 18.52], [4.92, 4.77, 18.52], [-0.01, 6.21, 18.44], [6.21, -0.24, 18.47], [7.03, 2.67, 18.52], [7.85, 5.52, 18.47], [8.24, -2.38, 18.46], [9.1, 0.5, 18.49], [11.13, -1.67, 18.49], [8.7, 2.19, 19.66], [10.74, 0.0, 19.64], [11.54, 2.84, 19.67], [12.8, -2.11, 19.67], [2.91, 0.68, 19.66], [3.64, 3.53, 19.66], [9.51, 5.06, 19.66], [4.99, -1.45, 19.66], [5.87, 1.4, 19.66], [6.59, 4.39, 19.66], [1.61, 5.72, 19.66], [7.88, -0.72, 19.67], [4.5, 6.45, 19.66], [-0.01, 6.21, 21.76], [3.95, -0.75, 21.79], [2.63, 1.65, 21.8], [1.39, 3.95, 21.79], [2.73, 6.26, 21.79], [6.63, -0.76, 21.79], [5.28, 1.58, 21.92], [4.09, 3.95, 21.92], [5.47, 6.21, 21.8], [9.43, -0.79, 21.76], [8.0, 1.46, 21.8], [6.73, 3.8, 21.92], [8.09, 6.13, 21.79], [12.08, -0.73, 21.76], [10.71, 1.54, 21.76], [9.42, 3.81, 21.79], [7.41, 7.14, 12.4], [9.52, 4.93, 12.4], [4.88, -1.38, 12.4], [0.87, 2.88, 12.38], [1.72, 5.8, 12.4], [7.86, -0.69, 12.46], [2.86, 0.74, 12.36], [3.75, 3.61, 12.42], [4.57, 6.47, 12.39], [10.74, 0.01, 12.41], [5.73, 1.49, 12.5], [6.6, 4.28, 12.43], [8.68, 2.11, 12.42], [-1.67, 6.66, 13.54], [0.44, 4.56, 13.54], [1.2, 7.43, 13.56], [2.5, 2.39, 13.59], [3.32, 5.27, 13.59], [9.5, -1.17, 13.59], [4.52, 0.25, 13.6], [5.36, 3.13, 13.65], [6.18, 5.96, 13.61], [12.39, -0.48, 13.56], [7.42, 0.98, 13.64], [8.26, 3.81, 13.6], [10.36, 1.69, 13.57], [7.85, 5.5, 14.78], [9.93, 3.35, 14.78], [-0.01, 6.21, 14.75], [12.0, 1.2, 14.79], [2.06, 4.07, 14.77], [2.89, 6.94, 14.79], [3.29, -0.95, 14.78], [4.12, 1.91, 14.81], [4.94, 4.78, 14.8], [11.14, -1.67, 14.79], [6.19, -0.23, 14.8], [7.03, 2.65, 14.82], [9.1, 0.5, 14.81], [9.51, 5.02, 16.02], [11.58, 2.87, 16.03], [1.64, 5.74, 16.02], [2.89, 0.71, 16.04], [3.71, 3.59, 16.05], [4.53, 6.46, 16.04], [4.95, -1.43, 16.02], [5.78, 1.44, 16.06], [6.61, 4.31, 16.06], [12.8, -2.15, 16.03], [7.85, -0.7, 16.04], [8.69, 2.17, 16.05], [10.75, 0.01, 16.04], [8.27, 3.84, 17.29], [10.34, 1.68, 17.27], [0.42, 4.54, 17.27], [12.4, -0.48, 17.27], [2.48, 2.38, 17.29], [3.29, 5.25, 17.29], [9.09, 6.68, 17.28], [4.55, 0.24, 17.29], [5.37, 3.11, 17.32], [6.18, 5.98, 17.29], [6.6, -1.9, 17.28], [7.45, 0.97, 17.29], [9.49, -1.18, 17.27], [-4.04, 8.56, 1.42], [-0.03, 1.53, 1.42], [-1.39, 3.88, 1.43], [-2.7, 6.25, 1.43], [-1.34, 8.57, 1.44], [2.66, 1.55, 1.41], [1.3, 3.84, 1.44], [-0.01, 6.21, 1.48], [1.38, 8.51, 1.42], [5.38, 1.55, 1.39], [4.01, 3.86, 1.39], [2.7, 6.18, 1.44], [4.05, 8.52, 1.41], [8.06, 1.53, 1.39], [6.7, 3.9, 1.38], [5.38, 6.22, 1.4], [-2.7, 7.78, 3.62], [1.33, 0.77, 3.61], [-0.02, 3.09, 3.61], [-1.36, 5.43, 3.62], [0.0, 7.75, 3.6], [4.03, 0.79, 3.61], [2.67, 3.09, 3.6], [1.33, 5.4, 3.62], [2.69, 7.72, 3.59], [6.71, 0.77, 3.58], [5.34, 3.12, 3.54], [4.03, 5.42, 3.6], [5.37, 7.76, 3.61], [9.38, 0.76, 3.6], [8.06, 3.11, 3.55], [6.7, 5.44, 3.61], [-1.34, 6.99, 5.79], [2.69, 0.01, 5.81], [1.32, 2.3, 5.8], [-0.02, 4.61, 5.79], [1.34, 6.94, 5.76], [5.38, -0.0, 5.77], [4.04, 2.31, 5.81], [2.67, 4.61, 5.8], [4.0, 6.97, 5.8], [8.07, -0.02, 5.76], [6.69, 2.38, 5.64], [5.33, 4.66, 5.79], [6.69, 7.0, 5.8], [10.72, 0.0, 5.82], [9.36, 2.31, 5.81], [8.05, 4.66, 5.78], [-0.03, 6.15, 7.93], [4.08, -0.72, 7.97], [2.73, 1.54, 7.99], [1.31, 3.8, 7.97], [2.7, 6.09, 7.99], [6.76, -1.0, 7.95], [4.05, 3.82, 7.99], [5.33, 6.25, 8.01], [9.39, -0.78, 8.01], [6.69, 4.09, 7.99], [8.06, 6.3, 7.98], [12.1, -0.74, 8.02], [10.69, 1.54, 8.01], [9.34, 3.88, 7.97], [1.26, 5.35, 10.15], [0.05, 7.72, 10.13], [4.14, 0.8, 10.25], [2.65, 3.04, 10.25], [3.98, 5.36, 10.26], [2.74, 7.65, 10.28], [6.78, 0.67, 10.55], [5.36, 3.12, 10.37], [6.68, 5.54, 10.31], [5.4, 7.8, 10.3], [9.39, 0.74, 10.32], [8.01, 3.23, 10.37], [-1.39, 5.5, 10.13], [-2.64, 7.87, 10.25], [1.3, 0.8, 10.29], [-0.14, 3.08, 10.23], [6.88, 1.55, 8.1]], "top_of_the_easiest_route_A": [[9.93, 3.37, 18.46], [12.0, 1.18, 18.49], [2.04, 4.05, 18.47], [14.06, -0.97, 18.46], [4.16, 1.89, 18.52], [4.92, 4.77, 18.52], [-0.01, 6.21, 18.44], [6.21, -0.24, 18.47], [7.03, 2.67, 18.52], [7.85, 5.52, 18.47], [8.24, -2.38, 18.46], [9.1, 0.5, 18.49], [11.13, -1.67, 18.49], [8.7, 2.19, 19.66], [10.74, 0.0, 19.64], [11.54, 2.84, 19.67], [12.8, -2.11, 19.67], [2.91, 0.68, 19.66], [3.64, 3.53, 19.66], [9.51, 5.06, 19.66], [4.99, -1.45, 19.66], [5.87, 1.4, 19.66], [6.59, 4.39, 19.66], [1.61, 5.72, 19.66], [7.88, -0.72, 19.67], [4.5, 6.45, 19.66], [-0.01, 6.21, 21.76], [3.95, -0.75, 21.79], [2.63, 1.65, 21.8], [1.39, 3.95, 21.79], [2.73, 6.26, 21.79], [6.63, -0.76, 21.79], [5.28, 1.58, 21.92], [4.09, 3.95, 21.92], [5.47, 6.21, 21.8], [9.43, -0.79, 21.76], [8.0, 1.46, 21.8], [6.73, 3.8, 21.92], [8.09, 6.13, 21.79], [12.08, -0.73, 21.76], [10.71, 1.54, 21.76], [9.42, 3.81, 21.79], [7.42, 7.12, 12.42], [9.56, 4.95, 12.32], [4.91, -1.37, 12.39], [0.87, 2.88, 12.39], [1.74, 5.78, 12.42], [7.88, -0.66, 12.46], [2.85, 0.74, 12.38], [3.75, 3.61, 12.42], [4.57, 6.45, 12.45], [10.75, 0.01, 12.46], [5.76, 1.46, 12.4], [6.62, 4.24, 12.46], [8.71, 2.13, 12.42], [-1.64, 6.66, 13.52], [0.45, 4.56, 13.55], [1.22, 7.43, 13.55], [2.5, 2.39, 13.6], [3.32, 5.26, 13.62], [9.5, -1.18, 13.62], [4.53, 0.26, 13.58], [5.37, 3.1, 13.64], [6.2, 5.95, 13.63], [12.4, -0.5, 13.58], [7.43, 0.99, 13.61], [8.3, 3.82, 13.58], [10.37, 1.69, 13.59], [7.87, 5.49, 14.78], [9.94, 3.36, 14.78], [-0.0, 6.22, 14.74], [12.0, 1.2, 14.8], [2.08, 4.06, 14.79], [2.89, 6.94, 14.8], [3.3, -0.96, 14.77], [4.14, 1.91, 14.79], [4.96, 4.77, 14.82], [11.16, -1.67, 14.81], [6.2, -0.22, 14.78], [7.04, 2.64, 14.8], [9.1, 0.5, 14.82], [9.52, 5.02, 16.02], [11.59, 2.87, 16.03], [1.65, 5.74, 16.02], [2.9, 0.71, 16.04], [3.72, 3.58, 16.06], [4.54, 6.45, 16.05], [4.96, -1.43, 16.02], [5.79, 1.44, 16.05], [6.62, 4.3, 16.06], [12.82, -2.15, 16.03], [7.85, -0.7, 16.04], [8.69, 2.17, 16.04], [10.75, 0.01, 16.04], [8.27, 3.84, 17.29], [10.34, 1.68, 17.27], [0.42, 4.55, 17.27], [12.4, -0.49, 17.27], [2.48, 2.38, 17.29], [3.29, 5.25, 17.3], [9.09, 6.68, 17.27], [4.55, 0.24, 17.29], [5.37, 3.11, 17.32], [6.19, 5.97, 17.29], [6.6, -1.9, 17.28], [7.45, 0.97, 17.29], [9.49, -1.18, 17.27], [-4.05, 8.57, 1.4], [-0.05, 1.54, 1.4], [-1.41, 3.88, 1.44], [-2.7, 6.26, 1.43], [-1.35, 8.58, 1.43], [2.64, 1.56, 1.39], [1.28, 3.86, 1.44], [-0.03, 6.2, 1.48], [1.35, 8.5, 1.43], [5.38, 1.56, 1.4], [4.0, 3.86, 1.4], [2.69, 6.16, 1.43], [4.03, 8.52, 1.41], [8.04, 1.54, 1.41], [6.69, 3.9, 1.4], [5.37, 6.22, 1.39], [-2.7, 7.79, 3.58], [1.33, 0.8, 3.56], [-0.06, 3.09, 3.62], [-1.4, 5.43, 3.63], [-0.02, 7.76, 3.62], [4.01, 0.8, 3.6], [2.66, 3.1, 3.61], [1.31, 5.41, 3.63], [2.65, 7.74, 3.58], [6.68, 0.78, 3.58], [5.36, 3.11, 3.61], [4.02, 5.38, 3.56], [5.35, 7.76, 3.57], [9.36, 0.76, 3.59], [8.01, 3.1, 3.62], [6.69, 5.44, 3.6], [-1.41, 6.99, 5.78], [2.68, 0.03, 5.76], [1.3, 2.31, 5.79], [-0.08, 4.63, 5.8], [1.3, 6.96, 5.79], [5.35, -0.0, 5.78], [4.02, 2.34, 5.81], [2.66, 4.61, 5.8], [3.97, 6.92, 5.66], [8.02, -0.02, 5.77], [6.69, 2.31, 5.8], [5.36, 4.7, 5.86], [6.69, 7.07, 5.7], [10.72, 0.03, 5.73], [9.34, 2.3, 5.8], [7.99, 4.69, 5.85], [-0.17, 6.16, 7.91], [4.0, -0.8, 7.95], [2.7, 1.61, 8.0], [1.24, 3.79, 8.0], [2.45, 6.02, 8.0], [6.64, -0.84, 7.96], [5.34, 1.51, 7.99], [4.01, 3.92, 8.02], [6.43, 6.12, 7.98], [8.01, 1.48, 8.01], [6.65, 3.7, 8.03], [12.18, -0.64, 7.98], [10.68, 1.55, 7.99], [9.28, 3.84, 7.98], [1.08, 5.29, 10.22], [-0.09, 7.64, 10.1], [4.02, 0.7, 10.26], [2.55, 3.01, 10.28], [3.85, 5.32, 10.32], [2.54, 7.57, 10.4], [6.69, 0.64, 10.26], [5.27, 3.05, 10.31], [6.55, 5.41, 10.43], [5.4, 7.72, 10.5], [9.3, 0.7, 10.38], [7.92, 3.09, 10.29], [-1.62, 5.46, 10.01], [-2.74, 7.77, 10.21], [1.22, 0.77, 10.3], [-0.22, 3.03, 10.27], [9.54, -1.27, 8.09]]}, "run_times": ["search for forms and paths on the learned potential PET-MAD, 15 runs (107 to 187 atoms): 3 to 4,292 s each on 8 vCPUs (AMD EPYC, Intel Xeon).", "search for forms and paths on the learned potential PET-MAD, 2 runs (186 to 188 atoms): 4,859 to 13,590 s each on 16 vCPUs (AMD EPYC).", "force constants on the learned potential PET-MAD, from which DFT's optimiser starts, 13 runs (186 to 187 atoms): 98 to 387 s each on 8 vCPUs (AMD EPYC, Intel Xeon).", "r²SCAN relaxations of forms, paths and saddles in the DFT code, 15 runs (186 to 187 atoms): 28 to 126 s each on one H100.", "r²SCAN single point, with a search for lower electronic states, in the DFT code, 16 runs (107 to 187 atoms): 37 to 93 s each on one H100.", "PBEsol stresses of the perfect crystal, for its lattice, in the DFT code (1 atoms): 6 s on 16 vCPUs (AMD EPYC).", "PBEsol single point, with a search for lower electronic states, in the DFT code, 9 runs (107 to 187 atoms): 25 to 49 s each on one H100.", "RPBE stresses of the perfect crystal, for its lattice, in the DFT code (1 atoms): 5 s on 16 vCPUs (AMD EPYC).", "RPBE single point, with a search for lower electronic states, in the DFT code, 10 runs (107 to 187 atoms): 25 to 75 s each on one H100.", "r²SCAN single point, with a search for lower electronic states, in the DFT code (187 atoms): 116 s on one H200.", "PBEsol single point, with a search for lower electronic states, in the DFT code, 2 runs (108 to 187 atoms): 21 to 75 s each on one H200.", "r²SCAN relaxations of forms, paths and saddles in the DFT code, 4 runs (107 to 108 atoms): 438 to 1,042 s each on 8 vCPUs (AMD EPYC 9755).", "RPBE single point, with a search for lower electronic states, in the DFT code (108 atoms): 22 s on one H200."]}